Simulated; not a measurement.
{"formula": "GeO2", "space_group": "R32", "property": "spin–orbit splittings at the band edges", "method": {"name": "r²SCAN with spin–orbit coupling", "program": "dft", "known_error": "In our tests on 11 semiconductors with no atom heavier than tellurium, r²SCAN's split-off energies were typically 5% under the measured ones (in Carrier and Wei, arXiv:cond-mat/0403409), while its gaps are usually too narrow, and its spin splittings have had only one test against measurement (Sakano et al., arXiv:1205.3005)."}, "notes": ["The bands, and so the gap, were made self-consistent with spin–orbit coupling, with no atom moved.", "The remaining notes are on the crystal's structure and ground state.", "The gap in r²SCAN is typically 20 to 30% too narrow, by our tests."], "structure": {"cell": {"a": 8.405, "c": 8.317}, "sites": [["Ge", "9d", 0.2163, 0, 0], ["O", "9d", 0.8017, 0, 0], ["O", "9e", 0.3212, 0, 0.5]], "relaxed_in": "r²SCAN", "starting_structure": "a calculated one from the Alexandria database"}, "values": {"r²SCAN_gap_without_the_coupling_eV": 4.17, "r²SCAN_gap_with_the_coupling_eV": 4.17, "valence_top_at": "Γ", "conduction_bottom_at": "Γ", "valence_spin_splitting_meV": 0, "valence_spin_splitting_coefficient_α_eV_Å": "under 0.05", "conduction_spin_splitting_meV": 0, "conduction_spin_splitting_coefficient_α_eV_Å": "under 0.05"}, "measured": ["Measured on GeO2 (rutile, P42/mnm): band gap 4.68 eV (10 K, optical absorption).", "Measured on GeO2 (rutile, P42/mnm): band gap 4.68 eV."], "ground_state": {"method": "r²SCAN", "program": "dft", "energy_above_hull_meV_per_atom": 118, "magnetic_order": "none"}, "notes_on_the_results": {"notes": ["Without the coupling, neither edge is a threefold level that lies clear of the other bands, so no split-off energy is given.", "Spins at the valence edge: the band's two branches lie within 1 meV of each other. Near Γ they have no splitting that is linear in k, or one with a coefficient under 0.05 eV Å.", "Spins at the conduction edge: the band's two branches lie within 1 meV of each other. Near Γ they have no splitting that is linear in k, or one with a coefficient under 0.05 eV Å.", "The remaining notes are on the crystal's structure and ground state.", "The crystal lies 118 meV per atom above another structure of this formula, one from the Materials Project in space group P4_2/mnm."]}, "run_times": {"this_property": ["r²SCAN+SOC single point with band energies (9 atoms, 54 k-points, with a search for the band edges over many further k-points): 16 s on 16 vCPUs (AMD EPYC)."]}}